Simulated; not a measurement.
{"formula": "Sm2SiO4Se", "space_group": "Pbcm", "property": "elastic stiffness", "method": {"name": "r²SCAN, from the stresses under strains of about 1% with the atoms relaxed, at 0 K", "program": "our DFT code", "known_error": "In our tests of r²SCAN on semiconductors and insulators without moments, the bulk modulus was typically 6% from the measured one (167 crystals), and the shear modulus 4%, mostly too high (57)."}, "notes": ["The constants are the independent ones, in Voigt's notation, with x along a and y in the plane of a and b.", "The first three moduli are a polycrystal's, as Hill's means of Reuss's and Voigt's bounds, and they give the sound speeds and the Debye temperature. The hydrostatic bulk modulus is a single crystal's, in the limit of zero pressure. The minimum conductivity is Cahill's estimate of what vibrations alone would carry in the same solid fully disordered, at high temperature, and isn't the crystal's.", "An elastically stable crystal can still have unstable vibrations.", "With 4f held in the core, any softening from those electrons' order or their response to a strain is left out. In our tests on 19 such crystals of trivalent lanthanides, eight of them elements, the bulk modulus was typically 4% from the measured one.", "The remaining notes are on the crystal's structure and ground state.", "Sm is calculated as trivalent, with its 4f electrons held in the core, so their moment and levels are left out. Its PAW file is pslibrary's, regenerated with an added f projector that was set by agreement with VASP.", "Sm's empty 4f level may really lie below the conduction band, and narrow the gap.", "The gap in r²SCAN is usually too narrow, unless a real 4f level lies inside it."], "structure": {"cell": {"a": 6.123, "b": 7.093, "c": 10.937}, "sites": [["Sm", "4c", 0.1079, 0.25, 0], ["Sm", "4d", 0.3705, 0.5332, 0.25], ["Si", "4c", 0.612, 0.25, 0], ["O", "8e", 0.2285, 0.573, 0.0323], ["O", "8e", 0.449, 0.2362, 0.6185], ["Se", "4d", 0.0773, 0.8842, 0.25]], "relaxed_in": "r²SCAN", "starting_structure": "a calculated one from the Materials Project"}, "values": {"bulk_modulus_GPa": 115, "shear_modulus_GPa": 63.0, "young_modulus_GPa": 160, "poisson_ratio": 0.27, "elastically_stable": true, "elastic_constants_GPa": {"C11": 214, "C12": 79.8, "C13": 56.4, "C22": 211, "C23": 66.1, "C33": 210, "C44": 59.5, "C55": 52.5, "C66": 61.5}, "density_g_per_cm3": 6.6, "hydrostatic_bulk_modulus_GPa": 115, "bulk_modulus_bounds_GPa": [115, 115], "shear_modulus_bounds_GPa": [62.4, 63.5], "universal_anisotropy_index": 0.09, "bulk_over_shear_modulus": 1.83, "young_moduli_along_x_y_z_GPa": [179, 171, 184], "linear_compressibilities_along_x_y_z_per_TPa": [2.85, 2.67, 3.16], "longitudinal_sound_speed_km_per_s": 5.5, "transverse_sound_speed_km_per_s": 3.09, "mean_sound_speed_km_per_s": 3.44, "debye_temperature_K": 416, "minimum_lattice_thermal_conductivity_W_per_m_K": 1.1}, "measured": ["Measured: density 6.595 g/cm³ (orthorhombic, calculated from X-ray cell)."], "ground_state": {"method": "r²SCAN", "program": "our DFT code", "energy_above_hull_meV_per_atom": 0, "magnetic_order_without_4f_moments": "none"}, "run_times": {"this_property": ["Our DFT code, r²SCAN relaxation in a fixed cell for the elastic constants, 6 runs (32 atoms, 36 k-points): from 30 s (2 steps) to 2.0 min (5 steps) on 4 vCPUs, summing to 9.0 min.", "Our DFT code, r²SCAN relaxation in a fixed cell for the elastic constants (32 atoms, 36 k-points, 5 steps): 21 s on 16 vCPUs (AMD EPYC).", "Together these used 42 vCPU-minutes."]}}